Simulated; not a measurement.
{"material": "amorphous Ge₀.₉Al₀.₁O₁.₉₅ on GaN", "family": "amorphous insulators on GaN and silicon carbide", "design": {"channel": "GaN", "host": "Ge", "guest": "Al", "share": 0.1, "nitrogen": 0}, "what": "one cell of amorphous Ge₀.₉Al₀.₁O₁.₉₅", "formula": "Al4Ge35O76", "method": "Quenched from the melt with the learned potential PET-MAD, which also gave the vibrations, and relaxed with its cell in r²SCAN (our DFT code). The gap with vibrations is from one snapshot, so its difference from the gap at rest is noisy. A gap is at Γ. It passes over one filled level for every 20 anions, and up to as many empty ones that are spread over fewer than ten atoms. The optical permittivity is from r²SCAN in VASP.", "check_against_measurements": {"summary": "Barriers for holes were compared with 18 photoemission values from three groups, mostly of simple oxides on GaN. A change of insulator within one group's values was 0.63 eV off, against 1.03 eV for predicting no change, but among the metal oxides alone it was hardly better than predicting no change. Barriers for electrons failed the same check (1.6 eV off, no better than no change), and oxynitrides, the interface's own dipole and the other properties are unchecked.", "properties": {"barrier for holes": {"bar": "missed, with an error in a change of 0.63 eV, where 0.5 was allowed and predicting no change gives 1.03", "least_change_taken_as_resolved": "0.65 eV"}}, "failed": {"barrier for electrons": "an error in a change of 1.63 eV, against a bar of 0.50 and 1.60 for predicting no change"}}, "known_limit": "Against 12 measured cases on GaN and SiC, ten of this method's conduction edges were within about 0.8 eV, as often high as low. MgO's was about 3 eV too low, and that of an oxide of Al and Ti 1.5 eV too high. So a change in the barrier for electrons between insulators was no better than predicting none.", "caveats": ["By our own rule, a cell is partly crystallised if its cations' strongest Bragg peak is over half a perfect crystal's. Glassy ones have 0.15 to 0.4 of it, and some lie between.", "The hybrid's gaps of these glasses can miss those of real films by about 2 eV either way. Silica's is 9.9 eV against a measured 8.9 (Afanas'ev and Stesmans, 2000), and MgO's barriers on GaN are 2.3 eV for holes and 0.1 for electrons, against a measured 1.2 and 2.8 (Supardan and colleagues, 2019)."], "quench_ps": 15.0, "partly_crystallised": false, "density_g_cm3": 3.516, "optical_permittivity_zz": 2.616, "gap_ev": {"r2scan": 3.583, "hse06": 4.789, "dielectric_dependent_pbe0": 6.951, "dielectric_dependent_pbe0_with_vibrations": 6.65}, "cations": {"Al": {"anions_around": 4.0, "median_bond_angstrom": 1.745}, "Ge": {"anions_around": 4.114, "median_bond_angstrom": 1.746}}, "largest_force_left_ev_angstrom": 0.042, "structure_from_learned_potential": {"lattice_angstrom": [[12.255, 0.0, 0.0], [0.0, 12.255, 0.0], [0.0, 0.0, 12.255]], "sites_fractional": [["O", 0.9398, 0.123, 0.6965], ["Al", 0.5842, 0.151, 0.6784], ["O", 0.0215, 0.297, 0.7351], ["O", 0.8821, 0.2578, 0.9169], ["Ge", 0.9365, 0.997, 0.6222], ["O", 0.0025, 0.5056, 0.6446], ["Ge", 0.1924, 0.7148, 0.3611], ["O", 0.1028, 0.6922, 0.7471], ["Ge", 0.7705, 0.0681, 0.0589], ["O", 0.2405, 0.6748, 0.9311], ["O", 0.1496, 0.9059, 0.8911], ["Ge", 0.2575, 0.4265, 0.17], ["O", 0.2677, 0.1005, 0.9839], ["Ge", 0.9282, 0.0897, 0.3641], ["O", 0.5424, 0.9522, 0.9734], ["O", 0.4794, 0.8411, 0.7622], ["Ge", 0.0068, 0.12, 0.1713], ["Ge", 0.4269, 0.1642, 0.4528], ["O", 0.3324, 0.8836, 0.0451], ["Ge", 0.8614, 0.8236, 0.0704], ["O", 0.4633, 0.2024, 0.3183], ["O", 0.256, 0.3061, 0.6937], ["O", 0.9211, 0.9101, 0.755], ["O", 0.6599, 0.4611, 0.584], ["O", 0.539, 0.805, 0.1436], ["Ge", 0.7015, 0.9342, 0.5978], ["O", 0.1476, 0.7292, 0.4957], ["O", 0.0933, 0.2116, 0.1117], ["Ge", 0.0948, 0.8718, 0.1948], ["O", 0.3258, 0.6334, 0.7245], ["O", 0.4982, 0.7286, 0.9479], ["Ge", 0.0277, 0.8049, 0.5141], ["O", 0.8355, 0.9347, 0.5443], ["O", 0.4707, 0.8075, 0.3548], ["O", 0.5183, 0.1776, 0.0077], ["O", 0.1271, 0.7727, 0.0943], ["O", 0.9333, 0.1994, 0.2715], ["Ge", 0.9162, 0.5676, 0.0721], ["Ge", 0.1982, 0.2201, 0.0166], ["O", 0.5127, 0.0954, 0.7888], ["O", 0.4088, 0.0221, 0.4339], ["Ge", 0.6433, 0.8708, 0.2101], ["Ge", 0.0437, 0.5127, 0.2832], ["O", 0.8261, 0.3051, 0.5865], ["Al", 0.8602, 0.8644, 0.3164], ["Ge", 0.7231, 0.3653, 0.6688], ["O", 0.848, 0.4739, 0.9958], ["O", 0.8795, 0.6712, 0.7892], ["O", 0.9242, 0.5214, 0.207], ["O", 0.7092, 0.1689, 0.1376], ["O", 0.5189, 0.18, 0.5562], ["Ge", 0.6161, 0.2592, 0.0705], ["O", 0.4266, 0.4245, 0.5815], ["O", 0.1705, 0.4844, 0.819], ["Ge", 0.9927, 0.2046, 0.8456], ["Ge", 0.4307, 0.7003, 0.4397], ["O", 0.048, 0.5749, 0.0188], ["O", 0.0563, 0.9312, 0.5786], ["O", 0.1858, 0.8459, 0.301], ["O", 0.9483, 0.1168, 0.503], ["Ge", 0.4835, 0.3384, 0.282], ["Ge", 0.1695, 0.6449, 0.0497], ["O", 0.789, 0.4306, 0.7799], ["Ge", 0.5406, 0.4663, 0.5072], ["Ge", 0.2112, 0.6176, 0.8047], ["O", 0.5288, 0.6027, 0.466], ["O", 0.1287, 0.9832, 0.1086], ["O", 0.6737, 0.3383, 0.9679], ["O", 0.5542, 0.6507, 0.7377], ["O", 0.6394, 0.2716, 0.7272], ["O", 0.262, 0.5598, 0.1187], ["O", 0.7148, 0.0762, 0.9285], ["O", 0.3994, 0.7649, 0.5623], ["Ge", 0.3022, 0.355, 0.5703], ["Ge", 0.223, 0.9624, 0.997], ["O", 0.3172, 0.6487, 0.3695], ["O", 0.2772, 0.3278, 0.0657], ["O", 0.6058, 0.8977, 0.5023], ["O", 0.0475, 0.3064, 0.5233], ["O", 0.0213, 0.0775, 0.8916], ["Ge", 0.5661, 0.0788, 0.9148], ["O", 0.5597, 0.3491, 0.1626], ["Ge", 0.468, 0.8439, 0.0249], ["Al", 0.156, 0.3528, 0.779], ["O", 0.7462, 0.9201, 0.1009], ["Ge", 0.5807, 0.7588, 0.8323], ["O", 0.9103, 0.0625, 0.0804], ["Ge", 0.8176, 0.8009, 0.7853], ["O", 0.1281, 0.2679, 0.8977], ["O", 0.9152, 0.8611, 0.9476], ["O", 0.5893, 0.9804, 0.2833], ["O", 0.9443, 0.853, 0.1877], ["Ge", 0.9498, 0.2396, 0.6023], ["O", 0.969, 0.8168, 0.388], ["O", 0.0018, 0.5043, 0.4177], ["Ge", 0.5152, 0.9354, 0.3995], ["O", 0.8243, 0.0007, 0.3339], ["O", 0.2094, 0.4587, 0.5256], ["O", 0.363, 0.4131, 0.2641], ["O", 0.1089, 0.6397, 0.2726], ["Ge", 0.9826, 0.639, 0.6934], ["O", 0.1324, 0.4097, 0.2392], ["O", 0.6916, 0.0588, 0.6573], ["Al", 0.0119, 0.9382, 0.8729], ["O", 0.9381, 0.7252, 0.5897], ["O", 0.7154, 0.8207, 0.6848], ["Ge", 0.0674, 0.4477, 0.5294], ["O", 0.8338, 0.686, 0.0721], ["O", 0.0406, 0.0265, 0.2816], ["O", 0.7418, 0.7957, 0.2769], ["Ge", 0.7973, 0.375, 0.9102], ["O", 0.3101, 0.2441, 0.479], ["O", 0.7123, 0.7889, 0.8865], ["Ge", 0.4332, 0.7208, 0.6927], ["O", 0.5616, 0.394, 0.3865]]}, "structure_after_r2scan": {"lattice_angstrom": [[11.943, 0.285, -0.203], [0.285, 12.165, -0.184], [-0.203, -0.184, 12.578]], "sites_fractional": [["O", 0.9379, 0.1212, 0.6923], ["Al", 0.5786, 0.153, 0.6852], ["O", 0.0332, 0.2863, 0.7285], ["O", 0.8909, 0.2643, 0.9124], ["Ge", 0.9323, 0.9875, 0.6361], ["O", 0.9948, 0.5019, 0.6385], ["Ge", 0.1936, 0.7083, 0.3625], ["O", 0.0983, 0.6904, 0.7492], ["Ge", 0.7718, 0.0694, 0.0626], ["O", 0.2391, 0.6664, 0.936], ["O", 0.148, 0.8962, 0.8984], ["Ge", 0.2575, 0.4241, 0.1739], ["O", 0.2716, 0.092, 0.988], ["Ge", 0.9404, 0.0959, 0.3608], ["O", 0.5271, 0.9539, 0.9638], ["O", 0.4576, 0.8348, 0.7629], ["Ge", 0.0201, 0.1152, 0.1685], ["Ge", 0.4281, 0.171, 0.4504], ["O", 0.3325, 0.8752, 0.0541], ["Ge", 0.8685, 0.8285, 0.0748], ["O", 0.4746, 0.2019, 0.3226], ["O", 0.2692, 0.3193, 0.686], ["O", 0.9103, 0.9072, 0.7608], ["O", 0.6647, 0.4644, 0.5894], ["O", 0.5479, 0.8065, 0.1407], ["Ge", 0.6949, 0.9334, 0.5927], ["O", 0.1573, 0.7248, 0.4963], ["O", 0.0905, 0.2113, 0.1018], ["Ge", 0.1016, 0.8763, 0.2019], ["O", 0.3208, 0.6252, 0.7264], ["O", 0.5041, 0.7268, 0.9481], ["Ge", 0.0338, 0.8018, 0.5202], ["O", 0.8314, 0.9436, 0.5444], ["O", 0.4587, 0.8083, 0.3544], ["O", 0.5132, 0.1815, 0.0141], ["O", 0.1272, 0.7718, 0.1009], ["O", 0.948, 0.2005, 0.2681], ["Ge", 0.9101, 0.5694, 0.0721], ["Ge", 0.2012, 0.218, 0.0163], ["O", 0.5051, 0.1121, 0.7952], ["O", 0.3965, 0.0317, 0.4253], ["Ge", 0.6478, 0.8763, 0.2118], ["Ge", 0.0367, 0.5105, 0.2839], ["O", 0.8294, 0.303, 0.5888], ["Al", 0.867, 0.8723, 0.32], ["Ge", 0.7259, 0.364, 0.6712], ["O", 0.8312, 0.4829, 0.9955], ["O", 0.8728, 0.6688, 0.7787], ["O", 0.9173, 0.5219, 0.2016], ["O", 0.7133, 0.1761, 0.1391], ["O", 0.5163, 0.1767, 0.56], ["Ge", 0.6147, 0.2658, 0.0709], ["O", 0.4278, 0.4446, 0.5708], ["O", 0.1668, 0.4806, 0.8214], ["Ge", 0.9989, 0.2039, 0.8387], ["Ge", 0.435, 0.6993, 0.4368], ["O", 0.043, 0.5745, 0.0198], ["O", 0.0587, 0.922, 0.5986], ["O", 0.1954, 0.8384, 0.3046], ["O", 0.9596, 0.1167, 0.4975], ["Ge", 0.4915, 0.337, 0.2858], ["Ge", 0.1676, 0.6424, 0.0507], ["O", 0.7858, 0.4311, 0.7844], ["Ge", 0.5489, 0.4716, 0.5035], ["Ge", 0.2094, 0.6123, 0.8093], ["O", 0.5463, 0.6059, 0.4565], ["O", 0.1311, 0.984, 0.1124], ["O", 0.6702, 0.3346, 0.9669], ["O", 0.5535, 0.6468, 0.7366], ["O", 0.6423, 0.2727, 0.7249], ["O", 0.2609, 0.5561, 0.1238], ["O", 0.7111, 0.0729, 0.935], ["O", 0.3954, 0.7536, 0.5605], ["Ge", 0.3055, 0.3699, 0.5656], ["Ge", 0.2223, 0.9578, 0.001], ["O", 0.3233, 0.638, 0.3678], ["O", 0.281, 0.3228, 0.0714], ["O", 0.5994, 0.9041, 0.4933], ["O", 0.0525, 0.304, 0.523], ["O", 0.0225, 0.0755, 0.8855], ["Ge", 0.5587, 0.0822, 0.9178], ["O", 0.56, 0.3544, 0.1674], ["Ge", 0.4717, 0.8442, 0.0254], ["Al", 0.1656, 0.3477, 0.7755], ["O", 0.7461, 0.9255, 0.1069], ["Ge", 0.5698, 0.7579, 0.8306], ["O", 0.9158, 0.0593, 0.0809], ["Ge", 0.8052, 0.7987, 0.7715], ["O", 0.1398, 0.263, 0.8919], ["O", 0.9166, 0.8648, 0.9563], ["O", 0.5783, 0.9829, 0.2821], ["O", 0.9487, 0.8543, 0.1947], ["Ge", 0.9583, 0.2326, 0.5965], ["O", 0.9779, 0.8274, 0.3963], ["O", 0.9883, 0.4966, 0.411], ["Ge", 0.504, 0.9382, 0.3913], ["O", 0.8311, 0.0119, 0.3309], ["O", 0.2021, 0.4695, 0.5218], ["O", 0.3635, 0.4112, 0.2709], ["O", 0.1, 0.6371, 0.2802], ["Ge", 0.9793, 0.637, 0.688], ["O", 0.1313, 0.4071, 0.238], ["O", 0.6811, 0.0461, 0.6741], ["Al", 0.0064, 0.9352, 0.8788], ["O", 0.9396, 0.7228, 0.5835], ["O", 0.712, 0.8107, 0.6625], ["Ge", 0.0593, 0.4462, 0.5233], ["O", 0.8292, 0.6948, 0.0732], ["O", 0.0543, 0.0223, 0.2806], ["O", 0.7475, 0.8027, 0.284], ["Ge", 0.792, 0.3767, 0.9108], ["O", 0.3118, 0.2612, 0.4705], ["O", 0.7043, 0.8024, 0.8707], ["Ge", 0.4233, 0.7119, 0.6894], ["O", 0.5732, 0.389, 0.3907]]}, "run_times": ["r²SCAN and HSE06 on the channel's crystal in our DFT code (4 atoms): 11 s on 16 vCPUs (Intel Xeon).", "melt, quench and vibrations of the glass with PET-MAD, 6 runs (115 atoms): 907 to 3,920 s each on 4 vCPUs (AMD EPYC, Intel Xeon).", "r²SCAN relaxation of the glass in our DFT code, 6 runs (115 atoms): 128 to 476 s each on 16 vCPUs (AMD EPYC, Intel Xeon).", "levels of the glass in our DFT code, once with HSE06 and twice with dielectric-dependent PBE0, 6 runs (115 atoms): 392 to 1,211 s each on 16 vCPUs (AMD EPYC).", "melt and quench of the insulator on the channel with PET-MAD, 10 runs (295 atoms): 743 to 2,589 s each on 16 vCPUs (AMD EPYC, Intel Xeon).", "r²SCAN relaxation of the stack in our DFT code, 10 runs (385 atoms): 401 to 747 s each on 16 vCPUs (AMD EPYC)."]}